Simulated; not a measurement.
{"formula": "C14H18O3", "space_group": "P2_1", "property": "relaxed structure and formation energy", "method": {"name": "r²SCAN+rVV10", "program": "dft", "known_error": "On molecular and organic crystals with hydrogen in our tests, none with a Hubbard U, it put 14 formation energies 0.1 eV per atom below their measured enthalpies, and made volumes 5% too small, on average. Its competing phases and elements may have used any of our builds. Put on one zero, their energies agreed within 0.13 meV per atom in nine of ten, but about one magnetic run in fifty ended in another state."}, "notes": ["The hull is built from a list of measured and predicted phases of these elements, in the same method. Most of those were relaxed by a learned potential and then loosely by DFT, which in a few left the potential's cell as it was.", "The formation energy leaves out zero-point energy, which matters with so much hydrogen.", "The cohesive energy is relative to free atoms, and not to free molecules.", "An organic compound can lie far above the hull and still keep, since its bonds change only over high barriers.", "The groups are judged by their atoms' distances, and leave out bonds to metals.", "A label such as C1 counts that element's sites, in the structure's order.", "The formation energy is relative to graphite, H₂ molecules and O₂ molecules.", "Our list of phases has no other structure of this formula, so none was compared.", "In a crystal of molecules, the gap in r²SCAN+rVV10 was typically 35 to 45% narrower than by G₀W₀ in our tests."], "structure": {"cell": {"a": 8.854, "b": 6.699, "c": 10.014, "beta": 103.36}, "sites": [["C", "2a", 0.0211, 0, 0.2804], ["C", "2a", 0.0216, 0.0053, 0.4206], ["C", "2a", 0.1172, 0.5114, 0.5348], ["C", "2a", 0.1219, 0.4982, 0.8131], ["C", "2a", 0.1687, 0.0051, 0.6521], ["C", "2a", 0.1685, 0.9897, 0.231], ["C", "2a", 0.1716, 0.1413, 0.1148], ["C", "2a", 0.1999, 0.7809, 0.183], ["C", "2a", 0.258, 0.509, 0.6324], ["C", "2a", 0.2606, 0.5027, 0.7719], ["C", "2a", 0.3208, 0.1261, 0.0649], ["C", "2a", 0.3438, 0.7618, 0.1278], ["C", "2a", 0.3404, 0.9159, 0.0135], ["C", "2a", 0.4049, 0.5424, 0.4619], ["H", "2a", 0.0736, 0.113, 0.028], ["H", "2a", 0.1149, 0.1394, 0.6818], ["H", "2a", 0.1143, 0.5193, 0.4264], ["H", "2a", 0.1115, 0.8728, 0.6811], ["H", "2a", 0.1248, 0.4922, 0.9219], ["H", "2a", 0.1558, 0.2911, 0.1526], ["H", "2a", 0.268, 0.0245, 0.3157], ["H", "2a", 0.2429, 0.8819, 0.9272], ["H", "2a", 0.2915, 0.0018, 0.703], ["H", "2a", 0.3173, 0.2326, -0.0185], ["H", "2a", 0.3516, 0.6087, 0.0923], ["H", "2a", 0.3459, 0.4222, 0.3958], ["H", "2a", 0.3509, 0.6852, 0.4257], ["H", "2a", 0.3709, 0.5034, 0.846], ["H", "2a", 0.4199, 0.1655, 0.1486], ["H", "2a", 0.4447, 0.7918, 0.2123], ["H", "2a", 0.4456, 0.9022, 0.9747], ["H", "2a", 0.4725, 1.0453, 0.5399], ["O", "2a", 0.1143, 0.6398, 0.1863], ["O", "2a", 0.1634, 0.0038, 0.5086], ["O", "2a", 0.4001, 0.5117, 0.6012]], "relaxed_in": "r²SCAN+rVV10", "before_relaxation": {"source": "a measured one from the Crystallography Open Database", "space_group": "P2_1", "cell": {"a": 8.98, "b": 6.85, "c": 10.134, "beta": 102.75}, "sites": [["C", "2a", 0.0207, 0, 0.282], ["C", "2a", 0.0205, 0.0014, 0.4205], ["C", "2a", 0.1158, 0.5035, 0.5342], ["C", "2a", 0.1204, 0.5, 0.8097], ["C", "2a", 0.1672, 0.0011, 0.649], ["C", "2a", 0.1673, 0.995, 0.2325], ["C", "2a", 0.1734, 0.1513, 0.1241], ["C", "2a", 0.1974, 0.7929, 0.1794], ["C", "2a", 0.2544, 0.5016, 0.6298], ["C", "2a", 0.2569, 0.5007, 0.7677], ["C", "2a", 0.3217, 0.139, 0.0739], ["C", "2a", 0.3401, 0.7792, 0.123], ["C", "2a", 0.3401, 0.9384, 0.0166], ["C", "2a", 0.4001, 0.5019, 0.4586], ["H", "2a", 0.0855, 0.1334, 0.0468], ["H", "2a", 0.112, 0.1151, 0.6721], ["H", "2a", 0.1142, 0.5061, 0.4402], ["H", "2a", 0.1196, 0.8817, 0.6736], ["H", "2a", 0.1228, 0.4995, 0.9039], ["H", "2a", 0.165, 0.2825, 0.1628], ["H", "2a", 0.2525, 0.0235, 0.312], ["H", "2a", 0.2554, 0.9143, 0.9374], ["H", "2a", 0.2738, 0.0068, 0.6989], ["H", "2a", 0.3206, 0.239, 0.0031], ["H", "2a", 0.3448, 0.6491, 0.0815], ["H", "2a", 0.3465, 0.3872, 0.4135], ["H", "2a", 0.3504, 0.6208, 0.4164], ["H", "2a", 0.3514, 0.5005, 0.8322], ["H", "2a", 0.4095, 0.1664, 0.1497], ["H", "2a", 0.4315, 0.794, 0.1974], ["H", "2a", 0.4372, 0.9331, 0.9857], ["H", "2a", 0.4934, 0.9995, 0.5501], ["O", "2a", 0.1152, 0.6534, 0.1814], ["O", "2a", 0.1613, 0.0008, 0.5067], ["O", "2a", 0.3953, 0.4993, 0.598]]}}, "values": {"formation_energy_eV_per_atom": -0.216, "energy_above_hull_meV_per_atom": 168, "cohesive_energy_eV_per_atom": 4.75, "band_gap_eV": 3.39, "gap_is_direct": true, "least_direct_gap_eV": 3.39, "density_g_per_cm3": 1.35, "volume_Å3_per_atom": 8.26, "magnetic_order": "none", "covalent_groups_of_non_metals_per_formula_unit": {"C14H18O3": 1}, "dimensions_of_bonding": 0, "is_polar": true, "nearest_neighbours_Å": {"C–H": 1.08, "C–O": 1.22, "C–C": 1.38}, "neighbours": {"C1": "3 C (1 at 1.39, 1 at 1.40 and 1 at 1.50 Å)", "C2 and C8": "1 O at 1.22 to 1.36 Å and 2 C at 1.40 to 1.53 Å", "C3, C4 and C10": "1 H at 1.08 to 1.09 Å and 2 C at 1.38 to 1.40 Å (C–C–C 119 to 122°)", "C5 and C14": "3 H at 1.09 to 1.10 Å and 1 O at 1.42 to 1.43 Å", "C6": "1 H at 1.10 Å and 3 C (1 at 1.50, 1 at 1.53 and 1 at 1.55 Å)", "C7, C11, C12 and C13": "2 H at 1.09 to 1.10 Å (106 to 109° apart) and 2 C at 1.51 to 1.55 Å (C–C–C 110 to 112°)", "C9": "1 O at 1.36 Å and 2 C at 1.39 Å", "H1, H2, H3, H4, H5, H6, H7, H8, H9, H10, H11, H12, H13, H14, H15, H16, H17 and H18": "1 C at 1.08 to 1.10 Å", "O1": "1 C at 1.22 Å", "O2 and O3": "2 C at 1.36 to 1.43 Å (118° apart)"}, "lowest_mixture_of_other_formulas": [{"formula": "CH4", "space_group": "I-43m", "share_of_atoms": 0.429, "formation_energy_eV_per_atom": -0.258, "structure_is_from": "the Materials Project"}, {"formula": "C", "share_of_atoms": 0.314}, {"formula": "H2O", "space_group": "R-3", "share_of_atoms": 0.257, "formation_energy_eV_per_atom": -1.067, "structure_is_from": "the Materials Project"}], "energy_above_that_mixture_meV_per_atom": 168}, "measured": ["Measured at 100 K: a = 8.980 Å, b = 6.850 Å, c = 10.134 Å and β = 102.75° (Doran and Guiry, The Journal of organic chemistry, 2014; COD 4029943). The relaxed volume is 5.0% smaller. In the measured cell, the relaxed fractional coordinates put every atom but H within 0.29 Å of its measured place, and every H within 0.46 Å. A measured place of H is often rough, above all where it was found with X-rays, which hardly see H and put it too near the atom that it is bonded to."], "notes_on_the_results": {"notes": ["DFT reaches this structure both by itself and after a learned potential has taken the relaxation's first steps. No distortion of lower symmetry was looked for, except any that an order of spins or orbitals brings, so the crystal may be unstable against one.", "The strongest bonds, judged by their lengths, form separate C₁₄H₁₈O₃ groups, and the shortest contact between those is H–H at 2.14 Å. Between atoms other than H it is C–O at 3.34 Å.", "No moments survive from a start with parallel spins.", "The band gap is direct, at the zone-boundary point k = (0.5, 0, 0). Here k is in the reciprocal axes of the conventional cell."]}, "run_times": {"relaxation_and_ground_state": ["The learned potential PET-MAD, first guess at the structure, which DFT may not use (70 atoms): 51 s on 4 vCPUs (AMD EPYC).", "r²SCAN+rVV10 single point, 2 runs (70 atoms, 18 k-points, spin-polarised): 9 to 19 s each on 16 vCPUs.", "r²SCAN+rVV10 relaxation, 3 runs (70 atoms): from 13 s (12 k-points, 11 steps) to 23 s (18 k-points, 13 steps) on 16 vCPUs (AMD EPYC), summing to 51 s.", "r²SCAN+rVV10 single point with band energies, 3 runs (70 atoms, 18 k-points): from 9 s (bands at 18 k-points) to 21 s (bands at 68 k-points) on 16 vCPUs (AMD EPYC), summing to 40 s.", "Together these used 35 vCPU-minutes."]}}